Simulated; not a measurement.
{"formula": "Sc2AlSnC", "space_group": "P4/mmm", "property": "Bader charges", "method": {"name": "r²SCAN, with Bader's analysis of the density", "program": "our DFT code", "known_error": "In our tests on over 100 crystals, our DFT code's and VASP's mean charges of an element differed by 0.01 e in the median, and by about 0.3 e at most, in perchlorates, where our DFT code's match a calculation with all the electrons."}, "notes": ["A Bader charge is not an oxidation state: in a salt it's usually smaller, and in an alloy it also counts how the atoms share the space.", "Our own script averages the atoms' charges, and gives any maximum of the density on a bond between two like atoms of a non-metal or metalloid to those atoms.", "Electrons between the atoms, as in an electride, count as an atom's unless the density has a maximum there.", "The values leave out spin–orbit coupling."], "values": {"mean_charges_e": {"Sc": 1.54, "Al": 1.57, "Sn": -1.82, "C": -2.82}, "mean_basin_volumes_Å3": {"Sc": 11.1, "Al": 10.0, "Sn": 34.3, "C": 18.9}}, "structure": {"cell": {"a": 4.6, "c": 4.032}, "sites": [["Sc", "2e", 0, 0.5, 0.5], ["Al", "1a", 0, 0, 0], ["Sn", "1c", 0.5, 0.5, 0], ["C", "1b", 0, 0, 0.5]], "relaxed_in": "r²SCAN", "starting_structure": "a calculated one from the Alexandria database"}, "ground_state": {"method": "r²SCAN", "program": "our DFT code", "energy_above_hull_meV_per_atom": 82, "magnetic_order": "none"}, "run_times": {"this_property": ["Our DFT code, r²SCAN single point with Bader charges (5 atoms, 1,008 k-points): 13 s on 4 vCPUs (AMD EPYC)."]}}